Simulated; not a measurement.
{"formula": "V2Mo2O11", "space_group": "R-3m", "property": "vacancy", "of": {"defect": "O vacancy", "charge": 0}, "method": {"name": "r²SCAN+rVV10 supercell, relaxed in a fixed cell", "program": "dft", "known_error": "In 25 pure metals the vacancy's energy was 0.3 eV from the measured one on average and up to 1.1 eV off, and O's in twelve oxides 0.8 eV and up to 1.9; no alloy or metallic compound was checked, and of magnetic compounds only two oxides, whose O vacancies were 0.3 and 0.9 eV too high."}, "notes": ["Only the neutral defect was calculated, though in a crystal with a gap a charged one may cost less.", "An element's sites are numbered in the order in which the structure lists them."], "caution": "The crystal's structure or ground state is in some doubt; see the notes after the results.", "structure": {"cell": {"a": 5.393, "c": 24.456}, "sites": [["V", "6c", 0, 0, 0.1304], ["Mo", "6c", 0, 0, 0.387], ["O", "6c", 0, 0, 0.317], ["O", "9d", 0.5, 0, 0.5], ["O", "18h", 0.1559, 0.8441, 0.0795]], "relaxed_in": "r²SCAN+rVV10", "starting_structure": "a calculated one from the Open Quantum Materials Database"}, "values": {"formation_energy_with_its_atom_put_in_its_element_eV": null, "element_as": null, "change_of_net_moment_muB": null}, "ground_state": {"method": "r²SCAN+rVV10", "program": "dft", "energy_above_hull_meV_per_atom": 117, "magnetic_order": "none"}, "notes_on_the_results": {"notes": ["Its energy isn't settled. Of the 21 atoms over 5.0 Å away, it moves 6 by more than the 0.5 Å that is allowed. The largest such move is V's 0.60 Å, so the supercell may be too small for it, or the crystal unstable. The crystal itself has a lower form, into which the defect lets it relax. With the atom put back, the supercell of 60 atoms relaxes to 37 meV per atom under the crystal, or 2.20 eV in all. There Mo has moved furthest, by 0.93 Å, and to within 0.1 Å the space group is P1. The electrons or holes that it frees crowd the bands of so small a supercell, which can make its energy far too high. In a supercell of 60 atoms that repeats every 10.3 Å, the calculation gave 0.66 eV for the vacancy on O3, against O₂ molecules. That is after 2.02 eV was taken off, by an estimate, for electrons or holes that crowd the bands. The vacancy is set against the supercell relaxed without it, which lies 2.20 eV under the undistorted crystal. A lone vacancy's energy in this crystal may be very different, so nothing here counts as a value. A learned potential (PET-OMat) finds the crystal itself ready to distort, as DFT does, so DFT started from the undistorted crystal. Other minima weren't looked for, and one may be lower.", "The remaining notes are on the crystal's structure and ground state.", "At its size, the gap in r²SCAN+rVV10 is typically 20 to 40% too narrow, by our tests, and can be under half the real one."]}, "run_times": {"this_property": ["The learned potential PET-OMat, relaxations of a supercell with a vacancy (59 atoms, 3 defect positions): 3.6 min on 16 vCPUs (AMD EPYC).", "r²SCAN+rVV10 relaxation in a fixed cell, 7 runs (16 k-points): from 45 s (59 atoms, 13 steps) to 1.8 min (60 atoms, 19 steps) on 16 vCPUs (AMD EPYC), summing to 8.2 min.", "r²SCAN+rVV10 single point, 9 runs: from 27 s (59 atoms, 16 k-points, spin-polarised) to 81 s (60 atoms, 4×4×4 k-mesh) on 16 vCPUs (AMD EPYC), summing to 6.0 min.", "r²SCAN+rVV10 single point, 2 runs (15 atoms): 8 s (256 k-points) and 12 s (64 k-points) on 4 vCPUs (Intel Xeon).", "Together these used 4.8 vCPU-hours.", "Its runs, timed or not, include those on the perfect crystal, but not any shared ones behind its element's energy."]}}